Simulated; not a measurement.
{"formula": "Rb2EuCl5", "space_group": "Pnma", "property": "relaxed structure and formation energy", "method": {"name": "r²SCAN+rVV10", "program": "dft"}, "notes": ["A learned potential took the relaxation's first steps, and DFT finished it. No distortion of lower symmetry was looked for, except any that an order of spins or orbitals brings, so the crystal may be unstable against one.", "The hull is built from a list of measured and predicted phases of these elements, in the same method. Most of those were relaxed by a learned potential and then loosely by DFT, which in a few left the potential's cell as it was.", "A label such as Cl1 counts that element's sites, in the structure's order.", "The formation energy is relative to bcc Rb, distorted bcc Eu (antiferromagnetic in r²SCAN+rVV10) and Cl₂ molecules.", "Our list of phases has no other structure of this formula, so none was compared.", "The relaxed crystal is itself among the listed phases, one from the Materials Project.", "r²SCAN puts Eu's filled 4f levels too high, which narrows the gap of a compound of divalent Eu or closes it, and its volume can be 5% too small. It also binds trivalent Eu too weakly, by about 0.6 eV for each Eu atom beyond its usual error, in our test against measurement.", "Beside the open 4f shell of trivalent Ce, Eu or Yb, the gap in r²SCAN+rVV10 usually opens at the 4f levels, and was 4 to 8 times too narrow in our tests on five oxides.", "r²SCAN+rVV10 can choose the wrong magnetic order, or give one to a crystal that really has none."], "caution": "Some of these results are doubtful; see the notes after them.", "structure": {"cell": {"a": 12.888, "b": 8.897, "c": 8.012}, "sites": [["Rb", "8d", 0.1688, 0.0082, 0.0659], ["Eu", "4c", 0.0035, 0.25, 0.565], ["Cl", "4c", 0.0087, 0.25, 0.9115], ["Cl", "4c", 0.1824, 0.25, 0.3883], ["Cl", "4c", 0.2993, 0.25, 0.85], ["Cl", "8d", 0.0718, 0.5411, 0.6669]], "relaxed_in": "r²SCAN+rVV10", "before_relaxation": {"source": "a calculated one from the Materials Project", "space_group": "Pnma", "cell": {"a": 13.155, "b": 8.968, "c": 8.139}, "sites": [["Rb", "8d", 0.1699, 0.0047, 0.0553], ["Eu", "4c", 0.0023, 0.25, 0.561], ["Cl", "4c", 0.0106, 0.25, 0.9063], ["Cl", "4c", 0.1768, 0.25, 0.3791], ["Cl", "4c", 0.3015, 0.25, 0.8453], ["Cl", "8d", 0.0758, 0.5382, 0.66]]}}, "values": {"formation_energy_eV_per_atom": -2.4, "energy_above_hull_meV_per_atom": 0, "cohesive_energy_eV_per_atom": 3.73, "band_gap_eV": 0.38, "gap_is_direct": true, "least_direct_gap_eV": 0.38, "density_g_per_cm3": 3.62, "volume_Å3_per_atom": 28.71, "magnetic_order": "ferromagnetic", "kind_of_order_is_decided_in_this_method": false, "net_moment_μB_per_formula_unit": 6.0, "dimensions_of_bonding": 3, "is_polar": false, "nearest_neighbours_Å": {"Eu–Cl": 2.7, "Rb–Cl": 3.23}, "neighbours": {"Rb": "9 Cl at 3.23 to 3.78 Å", "Eu": "7 Cl at 2.70 to 2.85 Å", "Cl1": "1 Eu at 2.78 Å and 4 Rb (2 at 3.23 and 2 at 3.25 Å)", "Cl2": "1 Eu at 2.70 Å and 4 Rb (2 at 3.31 and 2 at 3.37 Å)", "Cl3": "1 Eu at 2.72 Å and 4 Rb (2 at 3.23 and 2 at 3.26 Å)", "Cl4": "2 Eu at 2.80 and 2.85 Å (108° apart) and 3 Rb (1 at 3.45, 1 at 3.46 and 1 at 3.78 Å)"}, "lowest_mixture_of_other_formulas": [{"formula": "Rb3EuCl6", "space_group": "C2/c", "share_of_atoms": 0.795, "formation_energy_eV_per_atom": -2.365, "structure_is_from": "the Materials Project"}, {"formula": "Eu2Cl5", "space_group": "C2/c", "share_of_atoms": 0.159, "formation_energy_eV_per_atom": -2.708, "structure_is_by_analogy": true}, {"formula": "RbCl3", "space_group": "Pnma", "share_of_atoms": 0.045, "formation_energy_eV_per_atom": -1.3, "structure_is_by_analogy": true}], "energy_above_that_mixture_meV_per_atom": -29}, "notes_on_the_results": {"notes": ["Through its 7 Cl, Eu shares edges with 2 Eu. That count leaves out Rb.", "Its Eu has a moment of about 6 μB, which marks it as trivalent, or nearly so. The real trivalent ion has no moment in its ground state, since its orbital moment, which is left out here, cancels its spin. r²SCAN+rVV10 also puts its one empty majority-spin 4f level at or just above the Fermi level, which closes any real gap or makes it far too narrow.", "The magnetic order is undecided, since the lowest states are too close to rank with confidence.", "The band gap is direct, at Γ. Both edges of the gap belong to the majority spin."], "on_the_method": {"known_error": "On compounds with a large volume per atom in our tests, it missed measured formation enthalpies by 0.06 eV per atom and volumes by 1.7% on average. Its competing phases and elements may have used any of our builds. Put on one zero, their energies agreed within 0.13 meV per atom in nine of ten, but about one magnetic run in fifty ended in another state."}}, "run_times": {"relaxation_and_ground_state": ["The learned potential PET-OMat, first guess at the structure, which DFT may not use (32 atoms): 13 s on 4 vCPUs (AMD EPYC).", "r²SCAN+rVV10 single point, 17 runs (spin-polarised): from 14 s (32 atoms, 18 k-points, light settings) to 2.5 min (64 atoms, 32 k-points) on 16 vCPUs (Intel Xeon), summing to 12 min.", "r²SCAN+rVV10 relaxation (32 atoms, 24 k-points, spin-polarised, 5 steps): 1.7 min on 16 vCPUs (Intel Xeon).", "r²SCAN+rVV10 single point with band energies, 2 runs (32 atoms, 64 k-points, spin-polarised): 98 s (bands at 4 k-points) and 1.8 min (bands at 57 k-points) on 16 vCPUs (Intel Xeon).", "Together these used 4.6 vCPU-hours."]}}